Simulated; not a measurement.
{"formula": "SrO2", "space_group": "Pnma", "property": "point defect", "of": {"defect": "interstitial H"}, "method": {"name": "r²SCAN supercell at one k-point, searched from several starting structures in PBEsol, corrected for its size, and set against HSE06's band edges", "program": "VASP 6.6.1, with our DFT code for the band edges and the permittivity, and pydefect 0.10.1 for the correction", "known_error": "Hydrogen's levels were 0.07 eV from measured ones on average in eight semiconductors, though in wide gaps it came out deep where a shallow state is also seen, and localised holes were up to 0.8 eV too deep; formation energies were 0.5 eV off for Schottky and Frenkel pairs, nearly all in halides, and a like calculation of neutral oxygen vacancies was 0.8 eV off."}, "notes": ["Charges from +1 to −1 were calculated, in a supercell of 48 atoms whose images lie 9.8 Å apart. There, at one mean-value k-point, away from Γ, VASP relaxed eleven defect structures with PBEsol, and then, with r²SCAN, the best at each charge that the defect held. A relaxation stops, often at its first step in the second functional, once it is predicted to gain under 4 meV more in the first or 8 meV in the second, and that gain is counted. One that runs out of steps may have up to 50 meV left. The size correction (after Kumagai and Oba) uses a static permittivity of 7.8 to 10.2 by axis.", "Only its likeliest places were calculated, so a lower one may have been missed. Only the nearest neighbours are listed, so longer bonds may be left out. HSE06 often makes so wide a gap too narrow, by a few tenths of an eV or, in the widest, by over 2 eV, so levels may lie further from one edge or both than is given, and one just inside the true gap may be missed. The edges' error also passes into the formation energies of charged states, and of those with a shallow or localised carrier.", "The remaining notes are on the crystal's structure and ground state.", "The crystal's structure is within 0.1 Å of space group Immm.", "The gap in r²SCAN is typically 20 to 30% too narrow, by our tests."], "caution": "Some of these results are doubtful; see the notes after them.", "values": {"host_band_gap_eV": 4.25, "stable_charges": [0, -1], "further_charges_may_be_stable": true, "transition_levels": [{"charges": "0/-1", "above_valence_band_eV": 1.51, "below_conduction_band_eV": 2.74, "kind": "hole localised at the defect"}], "formation_energy_with_fermi_level_at_valence_band_top_eV": {"+1": 0.77, "0": 0.6, "-1": 2.11}, "formation_energy_with_fermi_level_in_mid_gap_eV": -0.02, "growth_for_these_energies": {"chemical_potentials_from_elements_at_0_K_eV": {"H": -1.82}, "in_equilibrium_with": ["solid SrO from the Materials Project", "solid Sr(OH)₂ from the Materials Project"]}, "unpaired_electrons": {"0": 1, "-1": 0}, "capture_of_a_carrier": {"charge_before": 0, "captures": "electron", "zero_phonon_line_eV": 2.74, "relaxation_energy_eV": 1.32, "mean_phonon_energy_meV": 99, "huang_rhys_factor": 13.3, "classical_barrier_to_nonradiative_capture_eV": 0.38, "emission_peak_if_radiative_eV": 1.42, "emission_width_at_300_K_eV": 0.87}}, "structure": {"cell": {"a": 8.462, "b": 4.896, "c": 4.402}, "sites": [["Sr", "4c", 0.125, 0.25, 0.2427], ["O", "4c", 0.3705, 0.25, 0.574], ["O", "4c", 0.3798, 0.25, 0.9135]], "relaxed_in": "r²SCAN", "starting_structure": "a calculated one from the Materials Project"}, "ground_state": {"method": "r²SCAN", "program": "our DFT code", "energy_above_hull_meV_per_atom": 23, "magnetic_order": "none"}, "notes_on_the_results": {"notes": ["Aligned by the mean electrostatic potential, HSE06's valence-band top lies 0.86 eV below r²SCAN's, and its conduction-band bottom 0.69 eV above r²SCAN's, whose gap is 2.70 eV with the supercell's settings. Unless it is said below, a deep level stays put while those edges move, so its depth changes by that edge's shift.", "At the level (0/−1) the hole is localised on a bonded pair of O that were 1.51 Å apart. Its energy is taken from the orbital that it empties, in the distorted cell with that orbital filled, since r²SCAN would spread it out, and moves with the valence-band top from r²SCAN to HSE06. It isn't known whether the defect can turn positive, since no starting structure put a second hole into the first one's distortion.", "At a charge of −1, it has 2 O at 1.18 Å. At a charge of 0 the defect has the localised hole. It is shared by two O that were already bonded, and hold 47% and 45% of its orbital. Their bond shortens from 1.51 to 1.36 Å. The first O's 4 bonds to Sr, of 2.48 to 2.63 Å, lengthen by between 0.06 and 0.15 Å.", "At a charge of +1 it or the atoms near it can rearrange, but the best such structure that was found misses being stable by 0.17 eV where it comes nearest: it has 1 O at 1.04 Å.", "By these energies the crystal can't form from O₂ at 1000 K and 1 bar (−1.10 eV for O), so the growth that needs the least of that gas is taken, whether or not it is the best. From H₂ gas at 1000 K and 1 bar, whatever else that would form, H⁺ costs −0.34 eV with the Fermi level at the valence-band top.", "At a charge of 0 the defect can capture an electron from the conduction-band bottom, which frees 2.74 eV. The atoms then move, by 2.7 amu^½ Å in mass-weighted distance, and give 1.32 eV to phonons, so the emission peaks at 1.42 eV. Of that relaxation, 0.48 eV is the correction for the cell's size, mostly for the ions' polarisation beyond it. The motion and its forces are only those within the cell. By the forces that set off that motion, the phonons' mean energy is 99 meV, and so the Huang–Rhys factor is 13. That makes the band 0.85 eV wide at half its height in the cold, and 0.87 eV at 300 K. The two states' parabolas cross 0.38 eV up, which is the classical barrier to capture without light. Any error in HSE06's gap passes into these energies. Stiff modes rule the phonons' mean energy, so the Huang–Rhys factor is a lower bound. The electron is taken from its band's edge, though by this method it first traps itself in this crystal, by perhaps 1.86 eV, which would lower the zero-phonon line by as much. In our tests in GaN, this method's emission peaks were 0.15 to 0.9 eV too low.", "By this method a hole also traps itself in the perfect crystal, by 0.99 eV, so no more than the rest of its depth binds it to the defect.", "Steam and hydrogen's other gaseous compounds are counted only as solids at 0 K, so in a crystal that hydrogen reduces easily the true formation energy is higher. With the Fermi level less than 2.14 eV below the conduction-band bottom its energy is below zero, so it would form until it had pushed the Fermi level back.", "The remaining notes are on the crystal's structure and ground state.", "The crystal's relaxation moved far from the starting structure.", "The crystal lies 23 meV per atom above another structure of this formula, one from OQMD in space group C2/c.", "Another structure of this formula, a measured one (COD 1010114) in space group I4/mmm, lies 13 meV per atom below the crystal."]}, "run_times": {"this_property": ["Our DFT code, r²SCAN single point, 2 runs (12 atoms): 8 s (48 k-points) and 10 s (216 k-points) on 4 vCPUs (AMD EPYC).", "Our DFT code, HSE06 single point with band energies (12 atoms, 75 k-points, bands at 3 k-points): 46 s on 16 vCPUs (AMD EPYC).", "Our DFT code, r²SCAN single point with band energies (12 atoms, 108 k-points, bands at 4 k-points): 9 s on 4 vCPUs (AMD EPYC).", "Our DFT code, r²SCAN DFPT Γ-point phonons, permittivity and Born charges with their ground state (12 atoms, 72 k-points, further k-points of its own for the field's response): 20 s on 16 vCPUs (AMD EPYC).", "pydefect, finite-size charge corrections, 23 runs: 2 to 4 s each on 4 vCPUs (AMD EPYC), summing to 52 s.", "Its runs, timed or not, include those on the perfect crystal, and any on an element, but not those behind its hull of competing phases."]}}